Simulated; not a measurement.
{"formula": "RbBaVSe4", "space_group": "P2_1/m", "property": "Bader charges", "method": {"name": "r²SCAN+rVV10, with Bader's analysis of the density", "program": "our DFT code", "known_error": "In our tests on over 100 crystals, our DFT code's and VASP's mean charges of an element differed by 0.01 e in the median, and by about 0.3 e at most, in perchlorates, where our DFT code's match a calculation with all the electrons."}, "notes": ["Sites are numbered by element in the order of the structure's list, and are given only where an element's atoms differ by 0.05 e or more.", "A Bader charge is not an oxidation state: in a salt it's usually smaller, and in an alloy it also counts how the atoms share the space.", "Our own script averages the atoms' charges, and gives any maximum of the density on a bond between two like atoms of a non-metal or metalloid to those atoms.", "The remaining notes are on the crystal's structure and ground state.", "The gap in r²SCAN+rVV10 is typically 20 to 30% too narrow, by our tests."], "values": {"mean_charges_e": {"Rb": 0.83, "Ba": 1.45, "V": 1.42, "Se": -0.93}, "charges_of_unlike_sites_e": {"Se1": -1.03, "Se2": -0.91, "Se3": -0.88}, "mean_basin_volumes_Å3": {"Rb": 28.6, "Ba": 27.1, "V": 10.6, "Se": 37.9}}, "structure": {"cell": {"a": 6.827, "b": 7.008, "c": 9.674, "beta": 109.51}, "sites": [["Rb", "2e", 0.172, 0.25, 0.4086], ["Ba", "2e", 0.2828, 0.25, 0.9693], ["V", "2e", 0.6741, 0.25, 0.786], ["Se", "2e", 0.8409, 0.25, 0.0361], ["Se", "2e", 0.8981, 0.25, 0.6593], ["Se", "4f", 0.4626, 0.5067, 0.7281]], "relaxed_in": "r²SCAN+rVV10", "starting_structure": "a calculated one from the Alexandria database"}, "ground_state": {"method": "r²SCAN+rVV10", "program": "our DFT code", "energy_above_hull_meV_per_atom": 0, "magnetic_order": "none"}, "run_times": {"this_property": ["Our DFT code, r²SCAN+rVV10 single point with Bader charges (14 atoms, 90 k-points): 40 s on 16 vCPUs (Intel Xeon)."]}}